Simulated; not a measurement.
{"series": "Decomposition of Mo(L)2 in the gas", "what_changes": "the ligand L", "about": "These values are gathered from the members' own records, and the series may have further members that aren't given here. A pair of members is compared in the methods that have both. The methods disagree on it if two put it in opposite orders, each by more than any stated margin, and it's otherwise too close to tell if one is within that margin. Signs are counted likewise. A percentage is null where the mean size is within the margin. Agreement between methods doesn't show that they're right.", "quantities": [{"quantity": "log10 of the forward rate per second of the first step of decomposition, or of a ceiling on it, at 300 °C", "methods_and_checks": ["Single points in Gaussian bases in the DFT code, on PBE0-D3(BJ) structures, for the single steps that a search with the learned potential OrbMol-v2 found likeliest. Saddles have transition-state theory's rates, and bonds that break without one a ceiling, from rejoining at every collision. The rates are for 10 Pa of the vapour in 100 Pa of N2, and are forward ones alone, so less is lost where the products rejoin. Surfaces, chains and routes of several steps aren't counted, and can be far faster. Against 5 measured rates of silanes' and aluminium alkyls' eliminations at high pressure, the rates were off by a mean factor of 18.1 in ωB97M-V, 19.8 in PBE0-D3(BJ) and 86.0 in r²SCAN-D4. As free-energy barriers, in ωB97M-V, 8 differences between them of over 0.2 eV (0.68 on average) were 29% off, and 100% had the right sign. So ωB97M-V missed our pass mark (tenfold, with differences under 50% off and 85% right in sign). No transition metal's rate was checked, nor the slowing at low pressure."], "members": [{"member": "Mo(C6H6)2", "note": "In ωB97M-V at 300 °C the fastest is Mo(C6H6)2 → Mo(C6H6) + C6H6, which has only a ceiling. It's for single molecules, with no oligomer counted. Its own record has doubts.", "ωB97M-V": -10.8, "PBE0-D3(BJ)": -12.0, "r²SCAN-D4": -12.4, "ωB97M(2)": -15.2, "CCSD(T)": -14.3}, {"member": "Mo(PhEt)2", "note": "In ωB97M-V at 300 °C the fastest is Mo(PhEt)2 → Mo(cyclo[C(CH2)CHCHCHCHCH])(PhEt) + CH3, which has only a ceiling. It's for single molecules, with no oligomer counted. Its own record has doubts.", "ωB97M-V": -8.8, "PBE0-D3(BJ)": -8.4, "r²SCAN-D4": -5.9, "ωB97M(2)": -11.0}, {"member": "Mo(PhMe)2", "note": "In ωB97M-V at 300 °C the fastest is Mo(PhMe)2 → Mo(PhMe) + PhMe, which has only a ceiling. It's for single molecules, with no oligomer counted. Its own record has doubts.", "ωB97M-V": -10.5, "PBE0-D3(BJ)": -11.4, "r²SCAN-D4": -11.8, "ωB97M(2)": -14.9, "CCSD(T)": -14.0}, {"member": "MoO2", "note": "In ωB97M-V at 300 °C the fastest is MoO2 → MoO + O, which has only a ceiling. It's for single molecules, with no oligomer counted. Its own record has doubts.", "ωB97M-V": -45.7, "PBE0-D3(BJ)": -44.8, "r²SCAN-D4": -48.2, "ωB97M(2)": -48.4, "CCSD(T)": -46.8}], "agreement": {"margin": 0.5, "all methods": {"on_each_member's_sign": {"agree": 4, "disagree": 0}, "on_each_pair's_order": {"agree": 5, "disagree": 0, "too_close_to_tell": 1}}, "PBE0-D3(BJ) against ωB97M-V": {"on_each_member's_sign": {"agree": 4, "disagree": 0}, "on_each_pair's_order": {"agree": 5, "disagree": 0, "too_close_to_tell": 1}, "mean_difference": -0.2, "mean_absolute_difference_as_percent_of_the_mean_size": 4.5, "mean_absolute_difference_in_changes_between_members_as_percent_of_their_mean_size": 6.8}, "r²SCAN-D4 against ωB97M-V": {"on_each_member's_sign": {"agree": 4, "disagree": 0}, "on_each_pair's_order": {"agree": 5, "disagree": 0, "too_close_to_tell": 1}, "mean_difference": -0.625, "mean_absolute_difference_as_percent_of_the_mean_size": 10.9, "mean_absolute_difference_in_changes_between_members_as_percent_of_their_mean_size": 14.9}, "ωB97M(2) against ωB97M-V": {"on_each_member's_sign": {"agree": 4, "disagree": 0}, "on_each_pair's_order": {"agree": 5, "disagree": 0, "too_close_to_tell": 1}, "mean_difference": -3.42, "mean_absolute_difference_as_percent_of_the_mean_size": 18.1, "mean_absolute_difference_in_changes_between_members_as_percent_of_their_mean_size": 7.5}, "CCSD(T) against ωB97M-V": {"on_each_member's_sign": {"agree": 3, "disagree": 0}, "on_each_pair's_order": {"agree": 2, "disagree": 0, "too_close_to_tell": 1}, "mean_difference": -2.7, "mean_absolute_difference_as_percent_of_the_mean_size": 12.1, "mean_absolute_difference_in_changes_between_members_as_percent_of_their_mean_size": 6.8}}}]}